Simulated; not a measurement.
{"formula": "Ca3Ag3Zn8", "space_group": "Immm", "property": "electric field gradients and quadrupole couplings", "method": {"name": "r²SCAN", "program": "dft", "known_error": "In our tests on 74 crystals, 83 quadrupole couplings of various elements lay typically 10% from the measured ones, and within 25% four times in five, though small ones can be far off."}, "notes": ["The gradients are for atoms at rest. Vzz is the tensor's principal value of largest size. A coupling is the size of eQVzz/h, for the isotope's tabulated quadrupole moment Q (Stone, IAEA, INDC(NDS)-0833, 2021). A site's number counts its element's sites in the structure's order."], "caution": "Some of these results are doubtful; see the notes after them.", "values": {"sites": {"Ca1": {"Vzz_1e21_V_per_m2": 1.19, "asymmetry": 0.65, "isotope": "43Ca", "quadrupole_coupling_size_MHz": 1.18, "highest_NQR_line_MHz": 0.241}, "Ca2": {"Vzz_1e21_V_per_m2": -0.95, "asymmetry": 0.66, "isotope": "43Ca", "quadrupole_coupling_size_MHz": 0.934, "highest_NQR_line_MHz": 0.191}, "Ag1": {"Vzz_1e21_V_per_m2": -2.29, "asymmetry": 0.25}, "Ag2": {"Vzz_1e21_V_per_m2": 7.32, "asymmetry": 0.53}, "Zn1": {"Vzz_1e21_V_per_m2": 3.86, "asymmetry": 0.58, "Vzz_axis": "at 72° to its shortest bond (to Zn)", "isotope": "67Zn", "quadrupole_coupling_size_MHz": 11.4, "highest_NQR_line_MHz": 3.23}, "Zn2": {"Vzz_1e21_V_per_m2": -2.81, "asymmetry": 0.75, "Vzz_axis": "at 41° to its shortest bond (to Zn)", "isotope": "67Zn", "quadrupole_coupling_size_MHz": 8.29, "highest_NQR_line_MHz": 2.28}}}, "structure": {"cell": {"a": 4.411, "b": 9.052, "c": 13.228}, "sites": [["Ca", "2a", 0, 0, 0], ["Ca", "4i", 0, 0, 0.3057], ["Ag", "2d", 0.5, 0, 0.5], ["Ag", "4h", 0, 0.213, 0.5], ["Zn", "8l", 0, 0.276, 0.1336], ["Zn", "8l", 0, 0.3584, 0.3261]], "relaxed_in": "r²SCAN", "starting_structure": "a calculated one from the Alexandria database"}, "ground_state": {"method": "r²SCAN", "program": "dft", "energy_above_hull_meV_per_atom": 12, "magnetic_order": "none"}, "notes_on_the_results": {"notes": ["At Zn2, a coarser mesh of k-points changes the gradient by 8%.", "At Ca1, Ca2, Ag1 and Ag2, a coarser mesh of k-points may change the gradient by up to a quarter, or by 0.04 × 10²¹ V/m² where it is small."]}, "run_times": {"this_property": ["r²SCAN single point with electric field gradients, 2 runs (14 atoms): 13 s (324 k-points) and 21 s (675 k-points) on 16 vCPUs (AMD EPYC)."]}}